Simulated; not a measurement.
{"material": "amorphous Si₇₅Zr₁₇B₈ oxide", "nominal_atomic_percent": {"B": 2.7, "O": 66.22, "Si": 25.34, "Zr": 5.74}, "how_its_cells_were_made": "The learned potential PET-MAD-S 1.6 cooled 6 melts of about 99 atoms (starting temperature 4400 to 4500 K) at 120 K/ps, with its pressure corrected to DFT's, to 45% of their starting temperature, and then to 300 K in a few ps. VASP, in r²SCAN+rVV10 without spin, then relaxed each glass's atoms and volume at 0 K. Springs kept the hot anions from pairing. So fast a quench leaves more disorder than a real glass has, and the composition may really crystallise or unmix.", "cell": "Number 6 of 6. One cell's values scatter about the glass's.", "atoms_in_the_cell": {"B": 2, "O": 65, "Si": 25, "Zr": 6}, "structure": {"method": "A learned potential's quench, last relaxed in r²SCAN+rVV10 by our DFT code.", "cubic_cell_side_angstrom": 11.368, "positions_angstrom": {"B": [[3.1, 10.77, 10.12], [0.03, 8.73, 0.89]], "O": [[0.86, 5.14, 9.76], [9.16, 4.38, 4.7], [5.75, 4.72, 4.55], [6.51, 4.22, 7.66], [8.62, 4.45, 0.33], [6.87, 10.7, 9.81], [5.57, 7.16, 10.29], [3.2, 4.81, 11.07], [0.5, 8.39, 11.02], [9.96, 6.26, 10.23], [7.75, 6.49, 4.64], [7.05, 0.34, 2.93], [2.53, 6.81, 8.77], [4.71, 1.89, 6.68], [10.38, 6.64, 5.36], [3.38, 3.28, 4.77], [9.25, 10.38, 8.56], [11.21, 7.65, 7.71], [8.69, 5.64, 7.02], [9.23, 2.88, 6.79], [6.48, 6.85, 7.57], [4.39, 10.43, 10.49], [5.69, 8.32, 5.68], [0.46, 10.58, 8.05], [5.43, 2.46, 3.31], [7.64, 5.73, 9.55], [10.32, 1.38, 8.64], [2.12, 10.23, 3.84], [1.01, 3.17, 0.08], [2.83, 4.18, 7.53], [7.64, 2.18, 4.76], [5.53, 7.07, 3.32], [2.34, 0.32, 10.67], [2.62, 9.88, 9.15], [8.88, 9.8, 11.19], [5.97, 1.17, 0.05], [6.09, 10.12, 0.96], [5.55, 9.67, 3.46], [3.45, 8.23, 4.46], [7.84, 8.34, 9.29], [1.34, 5.66, 1.04], [0.9, 8.32, 5.26], [4.77, 2.68, 9.75], [4.73, 8.63, 8.13], [7.79, 7.45, 0.37], [2.56, 9.87, 6.47], [7.68, 1.77, 8.57], [7.8, 2.73, 2.18], [10.21, 8.18, 1.36], [10.25, 2.05, 4.48], [4.05, 6.44, 6.72], [1.42, 6.04, 6.45], [10.18, 0.15, 6.3], [3.41, 7.76, 0.39], [6.09, 3.78, 0.43], [4.01, 4.7, 2.63], [3.86, 2.34, 0.91], [2.6, 0.82, 7.85], [1.15, 1.35, 5.62], [9.35, 3.76, 9.25], [0.66, 9.64, 1.7], [7.13, 5.29, 2.33], [1.33, 0.75, 2.23], [8.01, 9.26, 2.33], [11.07, 11.03, 3.93]], "Si": [[6.95, 1.91, 3.31], [4.58, 3.77, 3.83], [8.25, 9.86, 9.69], [5.04, 8.35, 4.21], [2.05, 10.71, 7.77], [7.15, 7.25, 10.26], [9.06, 2.85, 5.19], [8.72, 8.66, 0.99], [0.27, 7.18, 6.22], [5.17, 7.59, 7.02], [2.72, 5.79, 7.41], [5.85, 11.0, 11.02], [9.13, 2.43, 8.33], [1.55, 4.65, 11.11], [0.91, 10.72, 2.89], [10.41, 11.3, 7.88], [11.1, 0.81, 5.1], [7.32, 5.56, 7.84], [6.7, 10.21, 2.46], [5.13, 2.57, 11.31], [7.41, 4.05, 1.34], [9.05, 4.97, 10.25], [6.55, 5.86, 3.72], [2.25, 9.18, 5.04], [9.0, 5.81, 5.42]], "Zr": [[3.28, 5.99, 1.29], [2.78, 2.4, 6.47], [5.84, 2.44, 8.11], [3.82, 8.05, 9.83], [0.31, 7.04, 9.55], [2.06, 1.67, 0.7]]}}, "density": {"method": "The volume that VASP's r²SCAN+rVV10 gave after the learned potential's quench.", "known_error": "It was 4% from the measured density (root mean square) in 45 oxide glasses and dense films.", "g_per_cm3": 2.61}, "thermal_conductivity": {"method": "Calculated by the harmonic theory of Allen and Feldman, in r²SCAN+rVV10 without spin, by our plane-wave PAW DFT code. That relaxed the cell's atoms again at its volume, to 0.003 eV/Å, and found its force constants by perturbation theory, at 500 eV and Γ. They were interpolated to 4×4×4 wavevectors, with the long-ranged forces of the Born charges. A mode's diffusivity sums its couplings to the others by the heat flux, and we gave that sum's delta function a Gaussian's standard deviation of 1.5 meV, which is four spacings of the lower half of the modes. The modes have Bose–Einstein statistics, and the structure is frozen at every temperature. Anharmonicity, the long free paths of sound waves, any electrons' heat and a film's interfaces are left out.", "known_error": "It usually reads low, and it failed its check on films. For about 55 bulk oxide glasses at room temperature, it gave a median 0.8 of the measured value, and 0.65 to 1.1 for eight in ten. About a quarter of those were measured as diffusivities, which we multiplied by our own heat capacities. For 19 oxide and nitride films the median was 0.8 too, but that range was 0.5 to 1.6, and it predicted the changes between one laboratory's films no better than assuming none. In–Zn and In–Ga–Zn oxides read 0.45 to 0.75, and no oxide of Hf or Zr could be checked. Other temperatures are nearly unchecked, and the cold values can be much lower still, as Si₃N₄'s was at 100 K.", "at_300_k_w_per_m_k": 0.766, "along_x_y_and_z_at_300_k_w_per_m_k": [0.765, 0.769, 0.763], "by_temperature_w_per_m_k": {"100 K": 0.396, "150 K": 0.539, "200 K": 0.639, "250 K": 0.711, "300 K": 0.766, "400 K": 0.842, "500 K": 0.89, "600 K": 0.922}}, "dielectric_response": {"method": "Perturbation theory in r²SCAN+rVV10 by our DFT code, on a shifted 2×2×2 mesh, with the ions' part from the harmonic modes at Γ. One soft mode can dominate that part in a cell.", "known_error": "These weren't themselves checked against measurements. In 356 oxide cells both constants were a median 2% above those of a method in VASP, whose static constant erred by about 25% against measured oxides. That one was 1.6 to 1.8 times too high for five of nine films with much La or Zr, and only 0.4 to 0.6 of the four highest measured constants, those of Nb₂O₅, SrTa₂O₆, LaLuO₃ and a bismuth borate.", "electronic_dielectric_constant": 2.42, "static_dielectric_constant": 5.07, "mean_born_charges_e": {"B": 2.44, "O": -1.74, "Si": 3.32, "Zr": 4.18}}, "run_times": ["r²SCAN+rVV10 relaxation, perturbation theory with a field and Allen–Feldman sums in our DFT code (98 atoms): 562 s on 16 vCPUs (AMD EPYC)."]}